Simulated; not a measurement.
{"formula": "Sc3Cu2", "space_group": "P4/mbm", "property": "electric field gradients and quadrupole couplings", "method": {"name": "r²SCAN", "program": "dft", "known_error": "In our tests on 74 crystals, none a known magnet or with a U, 83 quadrupole couplings lay typically 10% from the measured ones, but small ones can be far off, and in four salts with nearly degenerate d orbitals Fe's Mössbauer splittings were mostly 1.6 to 3 times too large."}, "notes": ["The gradients are for atoms at rest. Vzz is the tensor's principal value of largest size. A coupling is the size of eQVzz/h, for the isotope's tabulated quadrupole moment Q (Stone, IAEA, INDC(NDS)-0833, 2021). A site's number counts its element's sites in the structure's order.", "The gradients are those of the magnetic state, whose order, uneven filling of the orbitals or slight distortion can give a site a gradient or an asymmetry that the structure's symmetry forbids. Where it makes a site's atoms differ, the largest is given. An NQR line leaves out the hyperfine field of that order, which would split it."], "caution": "Some of these results are doubtful; see the notes after them.", "values": {"sites": {"Sc1": {"Vzz_1e21_V_per_m2": 2.3, "asymmetry": 0.0, "isotope": "45Sc", "quadrupole_coupling_size_MHz": 12.2, "highest_NQR_line_MHz": 2.62}, "Sc2": {"Vzz_1e21_V_per_m2": -1.77, "asymmetry": 0.96, "isotope": "45Sc", "quadrupole_coupling_size_MHz": 9.4, "highest_NQR_line_MHz": 1.82}, "Cu": {"Vzz_1e21_V_per_m2": -3.89, "asymmetry": 0.79, "Vzz_axis": "at right angles to c (towards a neighbouring Cu)", "isotope": "63Cu", "quadrupole_coupling_size_MHz": 20.7, "highest_NQR_line_MHz": 11.4}}}, "structure": {"cell": {"a": 7.414, "c": 3.445}, "sites": [["Sc", "2a", 0, 0, 0], ["Sc", "4h", 0.1636, 0.6636, 0.5], ["Cu", "4g", 0.3737, 0.8737, 0]], "relaxed_in": "r²SCAN", "starting_structure": "a guess, made by putting other elements into a known structure and scaling its cell"}, "ground_state": {"method": "r²SCAN", "program": "dft", "energy_above_hull_meV_per_atom": 68, "magnetic_order": "ferromagnetic"}, "notes_on_the_results": {"notes": ["By Löwdin's projections, Cu's d orbitals hold 9.68 electrons, and dxy + dx²−y² − (dxz + dyz)/2 − dz² is +0.01, with z along the axis of Vzz. These counts move charge from anions to cations, so they compare only between sites with like neighbours, and to about 0.03 electron. A positive imbalance makes Vzz more positive, but uneven p orbitals, which aren't counted, often outweigh it.", "At Sc1 and Sc2, a coarser mesh of k-points may change the gradient by up to a quarter, or by 0.04 × 10²¹ V/m² where it is small.", "Where the asymmetry is near 1, Vzz's sign and axis say little.", "The remaining notes are on the crystal's structure and ground state.", "Another structure of this formula, one from Alexandria in space group P4/mmm, lies 35 meV per atom below the crystal.", "DFT often gives a metal weak moments that the real one lacks, so this one's may not be real."]}, "run_times": {"this_property": ["r²SCAN single point with electric field gradients, 2 runs (10 atoms, spin-polarised): 42 s (980 k-points) and 1.9 min (2,106 k-points) on 16 vCPUs.", "r²SCAN single point (10 atoms, 500 k-points, spin-polarised): 22 s on 16 vCPUs (AMD EPYC).", "Together these used 48 vCPU-minutes."]}}